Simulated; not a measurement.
{"formula": "Hf2Pd3Cu2", "space_group": "C2/m", "property": "optical response and colour of a metal", "method": {"name": "r²SCAN", "program": "dft", "known_error": "In our tests on 21 metals, its reflectance near 633 nm missed the measured one by 4 percentage points in the median, but by 19 to 28 in copper, TiN and AuAl₂, and in an earlier test by 38 in VN."}, "notes": ["The spectrum is that of independent particles, without local fields or spin–orbit coupling. The free electrons' damping isn't calculated, but taken as 0.1 eV. The transitions between bands are smeared by 0.1 eV, and their lifetimes, which would smooth peaks and dips, are left out.", "A reflectance is a flat surface's at normal incidence, and the colour is that of its mirror reflection in daylight. They and ε are means over polarisations. The film is free-standing and has that mean ε, and the sunlight is AM1.5G. The sphere is far smaller than the wavelength, and a value for a range is a mean over photon energy. The dip is the lowest clear local minimum from 390 to 750 nm, and its place is only rough.", "r²SCAN puts the filled d bands of Cu too high, so any transitions from them begin too low, in a true metal by some tenths of an eV.", "The lowest plasmon is taken as the first energy at which ε₁ rises through zero with an ε₂ under 2, or under 5 if that zero is sharp. The strongest peak of energy loss can lie far higher. Over 8 eV ε₁ often grazes zero, so the plasmon can be many eV wide, and another zero could have counted. Its energy hasn't been tested against measurement."], "structure": {"cell": {"a": 9.009, "b": 3.858, "c": 6.257, "beta": 94.64}, "sites": [["Hf", "4i", 0.416, 0, 0.2708], ["Pd", "2a", 0, 0, 0], ["Pd", "4i", 0.2915, 0, 0.839], ["Cu", "4i", 0.134, 0, 0.4289]], "relaxed_in": "r²SCAN", "starting_structure": "a calculated one from the Alexandria database"}, "values": {"unscreened_plasma_energy_of_free_electrons_eV": 3.75, "least_unscreened_plasma_energy_over_polarisations_eV": 3.0, "polarisation_of_plasmon_and_onset": "in the direction in which the crystal conducts best", "lowest_plasmon_eV": 11.05, "interband_onset_eV": null, "reflectance_percent": {"450 nm": 47, "550 nm": 48, "633 nm": 52, "650 nm": 52}, "permittivity_at_633_nm": {"ε1": 5.6, "ε2": 19}, "dip_in_reflectance": {"wavelength_nm": 510, "reflectance_percent": 45}, "interband_ε2": {"0.5 eV": 23, "0.75 eV": 33, "1 eV": 24, "1.25 eV": 27, "1.5 eV": 22, "2 eV": 19, "3 eV": 18, "5 eV": 12}, "colour_CIELAB": {"L*": 75, "a*": 4, "b*": 1, "C*": 4}, "sunlight_absorbed_by_an_opaque_piece_percent": 48, "daylight_through_a_10_nm_film_percent": 26, "width_of_hyperbolic_range_eV": 0.0, "absorption_of_a_small_sphere_in_water_um2_per_um3": {"400 to 700 nm": 12, "700 to 1350 nm": 4.7}, "mean_interband_ε2_from_800_to_2500_nm": 27}, "ground_state": {"method": "r²SCAN", "program": "dft", "energy_above_hull_meV_per_atom": 54, "magnetic_order": "none"}, "notes_on_the_results": {"notes": ["The free electrons' plasma energy is 3.75 eV (4.3 along b, 3.8 at 20° from c and 3.0 at 16° from a). The plasmon is given for light polarised in the direction in which the crystal conducts best. That polarisation's ε₁ first rises through zero at 0.97 eV, but with an ε₂ of 29 that is too damped to count as a plasmon. The lowest zero that is sharp, or has little loss, is the plasmon at 11.05 eV.", "Up to 8 eV, the mean ε₂ of the transitions between bands has a local peak of 33 at 0.7 eV. For light polarised in the direction in which the crystal conducts best, the ε₂ of the transitions between bands is already over 1 at 0.3 eV, the lowest energy that is looked at, so no onset is given. A clear window, in which it stays under 1 just above the plasmon, is looked for only where the plasmon lies under 5 eV.", "At 633 nm, by axis, ε is −4.7 + 17i along b, 7.8 + 21i at 33° from c and 14 + 19i at 28° from a. Depending on the polarisation, the reflectance runs from 48 to 57%, a contrast of 9 points.", "The absorption of a small sphere of it in water has no strong, clear peak between 0.5 and 5 eV, but rises to 46 μm² per μm³ by 5 eV. The sphere's plasmon needs ε₁ near −3.5 and a small ε₂.", "From 3.23 eV to 4.60 eV, ε₁ is negative for one polarisation and positive for another, and that is the widest of several such stretches. But to count as hyperbolic it has to be larger in size than ε₂ in both, and no such range is 0.05 eV wide. Within that stretch it comes nearest at 3.52 eV, where ε is −2.7 + 17i at 12° from a and 4.4 + 16i at 16° from c."]}, "run_times": {"this_property": ["r²SCAN single point with independent-particle optics (7 atoms, 576 k-points, 132 bands, k·p interpolation between the k-points): 2.5 min on 4 vCPUs (AMD EPYC)."]}}